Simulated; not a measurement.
{"formula": "GaAs", "space_group": "F-43m", "property": "pair of antisites", "of": {"defect": "As and Ga on each other's sites", "charge": 0}, "method": {"name": "r²SCAN supercell, relaxed in a fixed cell", "program": "dft", "known_error": "It wasn't checked against measurement; in seven tests a larger cell changed it by up to 0.34 eV, and may change it by more where the two atoms aren't neighbours or leave their sites."}, "notes": ["Two nearby atoms of unlike elements, from among As and Ga, were exchanged in a supercell of 64 atoms that repeats every 11.3 Å, and all atoms were relaxed in the fixed cell.", "Only the neutral defect was calculated, though in a crystal with a gap a charged one may cost less."], "values": {"energy_to_exchange_two_nearby_atoms_eV": 2.64}, "structure": {"cell": {"a": 5.666}, "sites": [["Ga", "4a", 0, 0, 0], ["As", "4c", 0.25, 0.25, 0.25]], "relaxed_in": "r²SCAN", "starting_structure": "a measured one from the Crystallography Open Database"}, "ground_state": {"method": "r²SCAN", "program": "dft", "energy_above_hull_meV_per_atom": 0, "magnetic_order": "none"}, "notes_on_the_results": {"notes": ["The pair is As–Ga (2.45 Å), whose exchange takes 2.64 eV.", "The mean distance to the atoms that were nearest to each site goes from 2.45 to 2.41 Å with Ga on As's site and from 2.45 to 2.49 Å with As on Ga's site.", "The crystal's gap in r²SCAN is 0.96 eV, and the swap leaves no level deep in it, and no free electrons or holes.", "A learned potential (PET-OMat) gave DFT its first guess, and found no other low minimum by pushing the atoms around this pair, leaving aside any in which it goes back.", "The remaining notes are on the crystal's structure and ground state.", "At its size, the gap in r²SCAN is typically 20 to 40% too narrow, by our tests, and can be under half the real one."]}, "run_times": {"this_property": ["The learned potential PET-OMat, relaxations of a supercell with an antisite pair (64 atoms, 1 defect position): 23 s on 16 vCPUs (Intel Xeon).", "r²SCAN relaxation in a fixed cell, 2 runs (64 atoms, 2×2×2 k-mesh, 3 steps): 64 s to 2.4 min each on 16 vCPUs.", "r²SCAN single point, 3 runs (64 atoms): from 71 s (2×2×2 k-mesh, spin-polarised) to 2.0 min (32 k-points) on 16 vCPUs, summing to 4.5 min.", "r²SCAN single point, 2 runs (2 atoms): 1 s (256 k-points) and 2 s (1,024 k-points) on 4 vCPUs (Intel Xeon).", "Together these used 2.2 vCPU-hours.", "Its runs, timed or not, include those on the perfect crystal."]}}